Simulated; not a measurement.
{"formula": "Cu2MgSnTe4", "space_group": "I-4", "property": "point defect", "of": {"defect": "interstitial H"}, "method": {"name": "r²SCAN+rVV10 supercell at one k-point, searched from several starting structures in PBEsol, corrected for its size, and set against HSE06's band edges", "program": "VASP 6.6.1, with our DFT code for the band edges and the permittivity, and pydefect 0.10.1 for the correction", "known_error": "Hydrogen's levels were 0.07 eV from measured ones on average in eight semiconductors; formation energies were 0.5 eV off for Schottky and Frenkel pairs, nearly all in halides, and a like calculation of neutral oxygen vacancies was 0.8 eV off."}, "notes": ["Charges from +1 to −1 were calculated, in a supercell of 48 atoms whose images lie 11.6 Å apart. There, at one mean-value k-point, away from Γ, VASP relaxed eleven defect structures with PBEsol, and then, with r²SCAN+rVV10, the best at each charge that the defect held. A relaxation stops, often at its first step in the second functional, once it is predicted to gain under 4 meV more in the first or 8 meV in the second, and that gain is counted. One that runs out of steps may have up to 50 meV left. The size correction (after Kumagai and Oba) uses a static permittivity of 11.8 to 12.0 by axis, from our DFT code's perturbation theory with r²SCAN. That functional gives this crystal a direct gap of only 0.30 eV, so the permittivity is a rough one, from a coarse k-mesh that avoids the points of high symmetry.", "H₂ is taken as no richer than at 1000 K and 1 bar, and all else is at 0 K.", "Only its likeliest places were calculated, so a lower one may have been missed. Only the nearest neighbours are listed, so longer bonds may be left out.", "The remaining notes are on the crystal's structure and ground state.", "The ground state's two gaps alone don't show whether spin–orbit coupling has inverted the bands.", "r²SCAN+rVV10 puts Cu's and Ag's filled d levels too high, so such a compound's gap is typically 0.6 to 1.1 eV too narrow, and can close.", "With spin–orbit coupling a gap in r²SCAN+rVV10 is usually too narrow, unless the bands are inverted, so it needn't be nearer the real one than the gap without."], "structure": {"cell": {"a": 6.178, "c": 12.358}, "sites": [["Cu", "2a", 0, 0, 0], ["Cu", "2c", 0, 0.5, 0.25], ["Mg", "2b", 0, 0, 0.5], ["Sn", "2d", 0, 0.5, 0.75], ["Te", "8g", 0.2196, 0.2509, 0.1233]], "relaxed_in": "r²SCAN+rVV10", "starting_structure": "a calculated one from the Open Quantum Materials Database"}, "values": {"host_band_gap_eV": 0.71, "stable_charges": [1, 0], "transition_levels": [{"charges": "+1/0", "above_valence_band_eV": 0.69, "below_conduction_band_eV": 0.02, "kind": "shallow donor"}], "formation_energy_with_fermi_level_at_valence_band_top_eV": {"+1": 1.32, "0": 2.01, "-1": 3.08}, "formation_energy_with_fermi_level_in_mid_gap_eV": 1.68, "growth_for_these_energies": {"favours_the_defect": "most", "chemical_potentials_from_elements_at_0_K_eV": {"H": -0.71}, "in_equilibrium_with": ["H₂ gas at 1000 K and 1 bar"]}}, "ground_state": {"method": "r²SCAN+rVV10", "program": "our DFT code", "energy_above_hull_meV_per_atom": 30, "magnetic_order": "none"}, "notes_on_the_results": {"notes": ["Aligned by the mean electrostatic potential, HSE06's valence-band top lies 0.41 eV below r²SCAN+rVV10's, and its conduction-band bottom 0.09 eV above r²SCAN+rVV10's, whose gap is 0.21 eV with the supercell's settings. These values leave out spin–orbit coupling, which narrows the ground state's gap by 0.15 eV. Unless it is said below, a deep level stays put while those edges move, so its depth changes by that edge's shift.", "The level (+1/0) is shallow: no deeper state of its electron was found by a search that began in PBEsol, and a hydrogen-like model with a calculated band mass of 0.23 free-electron masses binds it by roughly 0.022 eV. No negative state was found to be stable in the gap (though the crossing (+1/−1) lies only 0.17 eV inside the conduction band).", "At a charge of +1, it has 1 Cu at 1.71 Å and 1 Te at 1.78 Å.", "At a charge of −1 it or the atoms near it can rearrange, but the best such structure that was found misses being stable by 0.36 eV where it comes nearest: it has 1 Cu at 1.72 Å and 1 Te at 1.85 Å."]}, "run_times": {"this_property": ["Our DFT code, r²SCAN single point, 2 runs (8 atoms): 8 s (36 k-points) and 13 s (144 k-points) on 4 vCPUs (AMD EPYC).", "Our DFT code, r²SCAN single point with band energies, 3 runs (8 atoms, 5×5×5 k-mesh): from 11 s (bands at 3 k-points) to 29 s (bands at 80 k-points) on 4 vCPUs (AMD EPYC), summing to 53 s.", "Our DFT code, HSE06 single point with band energies, 2 runs (8 atoms, 75 k-points): 70 s (bands at 3 k-points) and 91 s (bands at 2 k-points) on 16 vCPUs.", "Our DFT code, HSE06 single point (8 atoms, 75 k-points): 54 s on 16 vCPUs (Intel Xeon).", "Our DFT code, r²SCAN single point with band energies (8 atoms, 75 k-points, bands at 4 k-points): 14 s on 4 vCPUs (Intel Xeon).", "Our DFT code, r²SCAN DFPT permittivity and Born charges with their ground state (8 atoms, 32 k-points): 14 min on 4 vCPUs (Intel Xeon).", "Our DFT code, r²SCAN DFPT Γ-point phonons with their ground state (8 atoms, 32 k-points): 14 min on 16 vCPUs (Intel Xeon).", "pydefect, finite-size charge corrections, 11 runs: 2 s each on 4 vCPUs, summing to 22 s.", "Its runs, timed or not, include those on the perfect crystal, and any on an element, but not those behind its hull of competing phases."]}}